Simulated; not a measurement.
{"formula": "Fe2O3", "space_group": "R-3c", "property": "the elastic constants, and the bulk, shear and Young's moduli", "method": {"name": "small strains, starting from the crystal as relaxed in LDA", "program": "our DFT code", "run_in": "LDA", "as_run": ["Our DFT code strained the relaxed crystal, in LDA."], "in_general": "The cell is strained slightly along each independent direction, its atoms are relaxed, and the elastic constants are read from the stresses, in the ground state's own method and magnetic order. The moduli are Hill's means for a dense polycrystal at 0 K. They say how a perfect crystal gives at first, and nothing of when it yields or breaks. Our DFT code, VASP or ABINIT gives the forces and stresses, and our own scripts fit the constants to them. Outside our DFT code they also relax the atoms, and they correct VASP's stress for its cutoff.", "caveats": ["The ground state's runs didn't search the filling of the open d or f shell, so a state of lower energy, perhaps with a gap, may have been missed."]}, "notes": ["Our DFT code strained the relaxed crystal, in LDA."], "structure": {"cell": {"a": 4.648, "c": 13.077}, "sites": [["Fe", "12c", 0, 0, 0.1552], ["O", "18e", 0.315, 0, 0.25]], "relaxed_in": "LDA", "starting_structure": "a measured one from the Crystallography Open Database"}, "values": {"bulk_modulus_in_GPa": 306, "shear_modulus_in_GPa": 125, "Young's_modulus_in_GPa": 330}, "notes_on_the_results": {"notes": ["Elastic constants in GPa (atoms relaxed under strains of about 2%, x along a and y in the plane of a and b, averaged over magnetic domains): C₁₁ = 447, C₁₂ = 205, C₁₃ = 257, C₃₃ = 424, C₄₄ = 172, C₁₄ = −33.6.", "A polycrystal, by Hill's mean: bulk modulus 306 GPa, shear modulus 125 GPa, Young's modulus 330 GPa, Poisson's ratio 0.32."]}, "run_times": {"this_calculation": ["Our DFT code, LDA relaxation in a fixed cell for the elastic constants, 9 runs (20 atoms, 880 k-points, spin-polarised): from 88 s (5 steps) to 8.9 min (7 steps) on 16 vCPUs, summing to 44 min."]}}